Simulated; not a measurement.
{"material": "AlN with Sc on 25% of the cation sites, as a (0001) film at 0% biaxial strain", "series": ["AlN with n Sc on cation sites, in a cell of 48 formula units, as a film at 0% strain: the number n changes", "AlN with 12 Sc on cation sites, in a cell of 48 formula units, as a film: the strain changes"], "method": "Plane-wave PAW DFT in our DFT code, with static nuclei, in a neutral periodic cell of 48 formula units, Al36Sc12N48. Structures were searched with the learned potential PET-MAD, which also proposed the steps, and relaxed on r²SCAN+rVV10's forces at the k-point (¼, ¼, ¼). Values in r²SCAN, PBEsol and LDA are each relaxed again in that functional, on its own lattice, and HSE06's are single points on the r²SCAN+rVV10 structures. Energies, gaps and charges are taken on four k-points that include Γ, after a search for lower electronic states, which also tries spin in the main method, and in the others if the gap is narrow. A gap is between the last filled and the first empty level there, a defect's included. The smooth cutoff is centred at 570 eV, or 510 eV in HSE06. The film is a bulk cell with no surfaces, whose plane is held at this strain from the same composition's stress-free wurtzite phase (positive is tensile). Its height is free. The cations are in one fixed quasi-random arrangement. VASP 6.6.1 repeated the r²SCAN+rVV10 points at (¼, ¼, ¼) and 600 eV. Coordinations are Hoppe's effective ones, with their weighted bond lengths. The dopants' and vacancies' sites aren't searched again in the reversed state, so it can differ in energy. Uniform reversal is a climbing elastic band on which the columns of atoms along c are held in step. The atoms are otherwise free. A barrier is its top over the starting state. That top wasn't tested for a second unstable direction, so a lower way may lie beside it. The polarisation is half the charge that a reversal moves along c, by Berry phases. Those phases, and the images' and the reversed state's energies, are at (¼, ¼, ¼). The steepest slope is the field along c at which the band's own path would run downhill throughout. Nothing is relaxed in a field, so it only estimates the intrinsic coercive field. Real films switch by nuclei and moving walls, at lower fields. The free path holds no atoms, and its barrier depends on the cell's size. It was searched with PET-MAD, on which its way between the saddles rests. The other methods have only the saddle that is highest in the main one.", "known_errors": ["The checks against measurements give mean differences, for r²SCAN+rVV10 unless another method is named. Our marks were set beforehand. A value's is in brackets, and changes between compositions or stresses have to be within 50% of their size, with 80% going the right way.", "The polarisation, against the remanent one of AlScN, AlBN, AlYN, AlGdN, GaScN and ZnMgO films: 7% off on 15 values (mark 10%); the changes are 37% off; 6 of 6 go the right way. This met our marks.", "The steepest slope of a uniform reversal's energy against its polarisation, in stress-free cells, against alloy films' coercive fields: 4.0 times as large on 9 values (mark 50%). This missed our marks. In clamped AlScN it's 6 times. Films switch by nuclei and moving walls.", "That slope's relative changes, against those of coercive fields: the changes are 39% off; 12 of 14 go the right way. This met our marks.", "Barriers have no measured values. Other dopants weren't checked, nor the effects of vacancies.", "VASP's r²SCAN+rVV10 differs by 1% on 6 barriers (of 228 meV per formula unit on average).", "In undoped crystals, on 24 barriers (of 409 meV per formula unit on average), the differences from the RPA are 3% for r²SCAN+rVV10, 4% for r²SCAN, 8% for PBEsol, 4% for LDA and 2% for HSE06.", "The free path is searched twice, the second time harder, and the lower sound one is kept. ", "Our DFT code warns that the Berry phases' mesh is coarse, but 2×2×4 k-points changed 7 polarisations by 0.2% at most.", "Another quasi-random arrangement of the dopants changed 12 uniform barriers by 4% on average, and 19 meV per formula unit at most."], "starting_state": {"r²SCAN+rVV10": {"a_A": 3.22, "c_A": 4.997, "c_over_a": 1.552, "mean_u": 0.391, "least_and_most_buckling_of_a_column_A": [0.34, 0.62], "volume_per_cation_site_A3": 22.44, "by_element": {"Al": {"coordination": 4.0, "bond_A": 1.902, "bader_charge_e": 2.5}, "Sc": {"coordination": 4.0, "bond_A": 2.072, "bader_charge_e": 1.89}, "N": {"coordination": 3.8, "bond_A": 1.93, "bader_charge_e": -2.34}}, "mean_stress_in_the_plane_GPa": 0.0}, "gap_eV": {"r²SCAN+rVV10": 3.93, "HSE06": 4.81}}, "uniform_reversal": {"by the layered hexagonal structure": {"motion": "Each buckled layer flattens, and buckles the other way.", "barrier_meV_per_formula_unit": {"r²SCAN+rVV10": 282.2, "r²SCAN": 291.5, "PBEsol": 240.2, "LDA": 236.5, "HSE06": 280.0, "r²SCAN+rVV10 in VASP": 279.9}, "polarisation_uC_per_cm2": {"r²SCAN+rVV10": 116.9, "r²SCAN": 117.2, "PBEsol": 115.6, "LDA": 116.6}, "steepest_slope_as_a_field_there_and_back_MV_per_cm": {"r²SCAN+rVV10": [27.1, 26.6], "r²SCAN": [27.8, 27.3], "PBEsol": [23.7, 23.2], "LDA": [24.0, 23.5]}, "reversed_state's_energy_meV_per_formula_unit": {"r²SCAN+rVV10": 4.0, "r²SCAN": 4.0, "PBEsol": 3.4, "LDA": 3.6}, "r²SCAN+rVV10": {"anions'_mean_travel_against_the_cations_A": 1.09, "effective_charge_of_an_anion_over_that_travel_e": -3.0, "images": {"charge_switched_uC_per_cm2": [0.0, 7.6, 18.6, 34.1, 55.2, 83.8, 116.9, 149.2, 177.8, 199.0, 214.8, 226.1, 233.9], "energy_meV_per_formula_unit": [0.0, 13.3, 51.8, 110.2, 181.0, 251.5, 281.9, 253.0, 183.8, 114.1, 55.4, 17.0, 4.0], "largest_force_left_eV_per_A": 0.03}}, "top": {"r²SCAN+rVV10": {"a_A": 3.22, "c_A": 4.463, "c_over_a": 1.386, "mean_u": 0.5001, "least_and_most_buckling_of_a_column_A": [-0.01, 0.01], "volume_per_cation_site_A3": 20.04, "by_element": {"Al": {"coordination": 3.5, "bond_A": 1.848, "bader_charge_e": 2.52}, "Sc": {"coordination": 4.4, "bond_A": 2.037, "bader_charge_e": 1.85}, "N": {"coordination": 3.6, "bond_A": 1.884, "bader_charge_e": -2.35}}, "mean_stress_in_the_plane_GPa": -28.1}, "gap_eV": {"r²SCAN+rVV10": 2.01, "HSE06": 2.8}}}}, "lowest_free_path_found": {"search": "PET-MAD relaxed 10 paths, towards 1 reversed state. The one that was kept, by its r²SCAN+rVV10 top, began as the route by the layered hexagonal structure, taken by single columns. It has 22 high summits in PET-MAD, of which r²SCAN+rVV10 refined 1.", "barrier_meV_per_formula_unit": {"r²SCAN+rVV10": 76.8, "r²SCAN": 74.4, "PBEsol": 73.4, "LDA": 75.9, "HSE06": 73.9, "r²SCAN+rVV10 in VASP": 77.1}, "r²SCAN+rVV10": {"barrier_eV_per_cell": 3.69, "barrier_over_the_lowest_uniform_one": 0.27, "columns_at_the_top": {"under a fifth of the way": 10, "on their way": 1, "over four fifths of the way": 13}}, "top": {"r²SCAN+rVV10": {"a_A": 3.22, "c_A": 5.032, "c_over_a": 1.563, "mean_u": 0.5191, "least_and_most_buckling_of_a_column_A": [-0.63, 0.65], "volume_per_cation_site_A3": 22.59, "by_element": {"Al": {"coordination": 3.9, "bond_A": 1.891, "bader_charge_e": 2.5}, "Sc": {"coordination": 4.0, "bond_A": 2.072, "bader_charge_e": 1.89}, "N": {"coordination": 3.8, "bond_A": 1.921, "bader_charge_e": -2.34}}, "mean_stress_in_the_plane_GPa": -1.9}, "gap_eV": {"r²SCAN+rVV10": 3.31, "HSE06": 4.18}}}, "changes": {"from": "AlN with Sc on 25% of the cation sites, stress-free", "the barrier to uniform reversal by the layered hexagonal structure, in meV per formula unit": {"r²SCAN+rVV10": 164.8, "r²SCAN": 164.7, "PBEsol": 154.8, "LDA": 156.7, "HSE06": 164.7, "methods_agree_on_the_sign": "yes"}, "the barrier on the lowest free path found, in meV per formula unit": {"r²SCAN+rVV10": 1.6, "r²SCAN": 1.2, "PBEsol": 2.0, "LDA": 2.5, "HSE06": 1.6, "methods_agree_on_the_sign": "too close to tell"}, "the polarisation that reverses by the layered hexagonal structure, in μC/cm²": {"r²SCAN+rVV10": 0.0, "r²SCAN": -0.1, "PBEsol": 0.0, "LDA": 0.0, "methods_agree_on_the_sign": "too close to tell"}}, "r²SCAN+rVV10_structure_at_the_top_by_the_layered_hexagonal_structure": {"cell_A": [[9.661, 0.0, 0.0], [0.0, 11.155, 0.0], [0.0, 0.0, 8.925]], "fractional_positions": {"Al": "0.9959 0.0073 0.9735; 0.1551 0.2547 0.9727; 0.9983 0.1649 0.2270; 0.1634 0.4132 0.2228; 0.9957 0.0022 0.4721; 0.1565 0.2508 0.4723; 0.9921 0.1674 0.7184; 0.1553 0.4168 0.7212; 0.9984 0.4986 0.9695; 0.0012 0.6694 0.2279; 0.1618 0.9220 0.2249; 0.9959 0.5017 0.4751; 0.1600 0.7523 0.4730; 0.9939 0.6659 0.7175; 0.1586 0.9194 0.7207; 0.3278 0.1723 0.2237; 0.5014 0.4096 0.2259; 0.5056 0.2467 0.4730; 0.3314 0.4943 0.9720; 0.5041 0.7427 0.9682; 0.5015 0.9211 0.2261; 0.5052 0.7500 0.4770; 0.5061 0.9152 0.7196; 0.8367 0.2518 0.9713; 0.6685 0.1613 0.2282; 0.6725 0.9980 0.4734; 0.8317 0.2489 0.4743; 0.6742 0.1616 0.7193; 0.8380 0.4156 0.7206; 0.6731 0.5035 0.9701; 0.8352 0.7490 0.9708; 0.8390 0.9188 0.2294; 0.6736 0.5008 0.4747; 0.8360 0.7520 0.4743; 0.6765 0.6705 0.7201; 0.8385 0.9163 0.7161", "Sc": "0.1572 0.7511 0.9724; 0.3322 0.0003 0.9740; 0.5049 0.2521 0.9772; 0.3335 0.9991 0.4717; 0.3253 0.1710 0.7220; 0.5097 0.4178 0.7213; 0.3318 0.6642 0.2224; 0.3303 0.4922 0.4713; 0.3315 0.6697 0.7218; 0.6745 0.9931 0.9727; 0.8376 0.4136 0.2238; 0.6702 0.6702 0.2241", "N": "0.9995 0.0038 0.2255; 0.1595 0.2494 0.2237; 0.9959 0.1653 0.4733; 0.1488 0.4113 0.4710; 0.9975 0.0049 0.7201; 0.1455 0.2567 0.7218; 0.9960 0.1695 0.9724; 0.1624 0.4182 0.9733; 0.0126 0.5087 0.2233; 0.1569 0.7594 0.2246; 0.9987 0.6653 0.4750; 0.1523 0.9144 0.4718; 0.9973 0.5026 0.7212; 0.1500 0.7568 0.7208; 0.9853 0.6573 0.9705; 0.1528 0.9261 0.9735; 0.3327 0.0042 0.2252; 0.5016 0.2438 0.2273; 0.3296 0.1822 0.4713; 0.5171 0.4101 0.4736; 0.3330 0.9877 0.7208; 0.5133 0.2405 0.7218; 0.3183 0.1784 0.9749; 0.5047 0.4296 0.9727; 0.3335 0.4812 0.2230; 0.4984 0.7620 0.2265; 0.3316 0.6769 0.4736; 0.5140 0.9126 0.4751; 0.3209 0.4905 0.7212; 0.5153 0.7521 0.7186; 0.3410 0.6587 0.9718; 0.5006 0.9021 0.9706; 0.6698 0.9971 0.2270; 0.8326 0.2372 0.2288; 0.6686 0.1622 0.4723; 0.8348 0.4153 0.4751; 0.6726 0.9975 0.7194; 0.8311 0.2514 0.7167; 0.6818 0.1682 0.9746; 0.8353 0.4148 0.9695; 0.6576 0.4941 0.2216; 0.8471 0.7581 0.2295; 0.6708 0.6658 0.4745; 0.8356 0.9169 0.4735; 0.6859 0.5094 0.7234; 0.8362 0.7539 0.7156; 0.6719 0.6680 0.9700; 0.8507 0.9081 0.9722"}}, "run_times": ["one route's r²SCAN+rVV10 relaxations and elastic bands in our DFT code, with starts and steps from PET-MAD (96 atoms): 373 s on 16 vCPUs (AMD EPYC).", "a search for paths with PET-MAD, and its r²SCAN+rVV10 saddles in our DFT code, 2 runs (96 atoms): 1,755 to 4,289 s each on 16 vCPUs (AMD EPYC, Intel Xeon).", "r²SCAN+rVV10 single points in our DFT code, with a search for lower electronic states and Bader charges (96 atoms): 266 s on 16 vCPUs (AMD EPYC).", "the phases, bands and saddle relaxed again in r²SCAN, in our DFT code, with steps from PET-MAD (96 atoms): 434 s on 8 vCPUs (AMD EPYC).", "r²SCAN single points in our DFT code, with a search for lower electronic states (96 atoms): 93 s on 16 vCPUs (AMD EPYC).", "the phases, bands and saddle relaxed again in PBEsol, in our DFT code, with steps from PET-MAD (96 atoms): 236 s on 8 vCPUs (AMD EPYC).", "PBEsol single points in our DFT code, with a search for lower electronic states (96 atoms): 30 s on 16 vCPUs (AMD EPYC).", "the phases, bands and saddle relaxed again in LDA, in our DFT code, with steps from PET-MAD (96 atoms): 394 s on 8 vCPUs (AMD EPYC).", "LDA single points in our DFT code, with a search for lower electronic states (96 atoms): 29 s on 16 vCPUs (AMD EPYC).", "HSE06 single points in our DFT code, with a search for lower electronic states (96 atoms): 30 s on one H200.", "r²SCAN+rVV10 single points in our DFT code, with a search for lower electronic states and Berry phases (96 atoms): 161 s on 16 vCPUs (AMD EPYC).", "r²SCAN single points in our DFT code, with a search for lower electronic states and Berry phases (96 atoms): 185 s on 16 vCPUs (AMD EPYC).", "PBEsol single points in our DFT code, with a search for lower electronic states and Berry phases (96 atoms): 55 s on 16 vCPUs (AMD EPYC).", "LDA single points in our DFT code, with a search for lower electronic states and Berry phases (96 atoms): 51 s on 16 vCPUs (AMD EPYC)."]}